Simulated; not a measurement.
{"formula": "Ag4SF3", "space_group": "P2/c", "property": "Bader charges", "method": {"name": "r²SCAN, with Bader's analysis of the density", "program": "our DFT code", "known_error": "In our tests on over 100 crystals, our DFT code's and VASP's mean charges of an element differed by 0.01 e in the median, and by about 0.3 e at most, in perchlorates, where our DFT code's match a calculation with all the electrons."}, "notes": ["Sites are numbered by element in the order of the structure's list, and are given only where an element's atoms differ by 0.05 e or more.", "A Bader charge is not an oxidation state: in a salt it's usually smaller, and in an alloy it also counts how the atoms share the space.", "Our own script averages the atoms' charges, and gives any maximum of the density on a bond between two like atoms of a non-metal or metalloid to those atoms.", "Electrons between the atoms, as in an electride, count as an atom's unless the density has a maximum there."], "values": {"mean_charges_e": {"Ag": 0.71, "S": -0.55, "F": -0.76}, "charges_of_unlike_sites_e": {"Ag1": 0.74, "Ag2": 0.68}, "mean_basin_volumes_Å3": {"Ag": 16.9, "S": 19.0, "F": 11.8}}, "structure": {"cell": {"a": 5.493, "b": 7.523, "c": 6.315, "beta": 110.99}, "sites": [["Ag", "4g", 0.2251, 0.128, 0.4841], ["Ag", "4g", 0.2799, 0.3627, 1.0099], ["S", "2e", 0, 0.388, 0.25], ["F", "2e", 0, 0.8686, 0.25], ["F", "2f", 0.5, 0.0818, 0.25], ["F", "2f", 0.5, 0.6555, 0.25]], "relaxed_in": "r²SCAN", "starting_structure": "a calculated one from the Alexandria database"}, "ground_state": {"method": "r²SCAN", "program": "our DFT code", "energy_above_hull_meV_per_atom": 39, "magnetic_order": "none"}, "run_times": {"this_property": ["Our DFT code, r²SCAN single point with Bader charges (16 atoms, 360 k-points): 18 s on 16 vCPUs (AMD EPYC)."]}}